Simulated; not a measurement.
{"formula": "RbAg2SbS4", "space_group": "P3_221", "property": "relaxed structure and ground state", "method": {"name": "optB88-vdW", "program": "VASP 6.6.1", "in_general": "The crystal is relaxed with density functional theory in VASP, a plane-wave PAW code, using optB88-vdW, a nonlocal van der Waals functional, with spin. DFT starts from a learned potential's guess (PET-MAD or PET-OMat) where that lies near the starting structure, and from the starting structure too where the guess goes far. A few collinear magnetic orders are tried wherever a moment survives, and the relaxation keeps the starting symmetry unless such an order lowers it. All this is at 0 K, for perfectly ordered crystals, without zero-point energy, spin–orbit coupling or a Hubbard U. VASP gives the energies, forces and stresses, and our own optimiser moves the atoms and the cell, with the stress corrected for the finite cutoff."}, "caution": "Some of these results are doubtful; see the notes after them.", "structure": {"cell": {"a": 6.671, "c": 16.765}, "sites": [["Rb", "3a", 0.4434, 0, "2/3"], ["Ag", "6c", 0.1044, 0.3707, 0.5682], ["Sb", "3b", 0.2788, 0, "1/6"], ["S", "6c", 0.0209, 0.494, 0.95], ["S", "6c", 0.0961, 0.7563, 0.5072]], "relaxed_in": "optB88-vdW", "starting_structure": "a measured one from the Crystallography Open Database", "before_relaxation": {"space_group": "P3_221", "cell": {"a": 6.63, "c": 16.7}, "sites": [["Rb", "3a", 0.443, 0, "2/3"], ["Ag", "6c", 0.0979, 0.3807, 0.5705], ["Sb", "3b", 0.2782, 0, "1/6"], ["S", "6c", 0.0198, 0.4934, 0.9467], ["S", "6c", 0.0924, 0.7598, 0.5079]]}}, "values": {"volume_Å3_per_atom": 26.92, "density_g_per_cm3": 4.25, "formation_energy_eV_per_atom": -0.434, "band_gap_eV": 0.53, "least_direct_gap_eV": 0.69, "magnetic_order": "none"}, "measured": ["Measured at an unlisted temperature: a = 6.630 Å and c = 16.700 Å (Schimek et al., Journal of Solid State Chemistry, 1996; COD 1509707). The relaxed volume is 1.6% larger. In the measured cell, the relaxed fractional coordinates put every atom within 0.11 Å of its measured place."], "notes_on_the_results": {"notes": ["Relaxed RbAg₂SbS₄: space group P3_221, 24 atoms in the primitive cell, 26.92 Å³ per atom, 4.25 g/cm³", "Neighbours: Rb has 8 S at 3.38 to 3.49 Å. Ag has 4 S (2 at 2.47 to 2.48 and 2 at 2.79 to 2.82 Å, the nearest two 154° apart) [AgS₄, with angles of 87 to 154°]. Sb has 4 S (2 at 2.39 and 2 at 2.40 Å) [SbS₄ tetrahedron]. S1 has 1 Sb at 2.39 Å, 2 Ag at 2.48 and 2.82 Å and 2 Rb at 3.43 and 3.49 Å. S2 has 1 Sb at 2.40 Å, 2 Ag at 2.47 and 2.79 Å and 2 Rb at 3.38 and 3.45 Å. The shortest Ag–Sb distance is 3.75 Å, Ag–Ag 3.83 Å and Rb–Ag 4.00 Å.", "DFT ends in this structure from a learned potential's guess. From the starting structure it ends in a similar one, which isn't clearly lower.", "Formation energy: −0.434 eV per atom, from bcc Rb (space group Im-3m), fcc Ag (space group Fm-3m), rhombohedral Sb (space group R-3m) and orthorhombic S₈ (space group Fddd).", "Magnetism: no moments survive from a start with parallel spins.", "Band gap (optB88-vdW): 0.53 eV, indirect, from A to Γ. At their nearest, the two edges' k-points lie 0.19 Å⁻¹ apart. The least direct gap is 0.69 eV, at a point near k = (0, 0, 0.11). Here k is in the reciprocal axes of the conventional cell."]}, "run_times": {"this_calculation": ["VASP, optB88-vdW single point, 7 runs (24 atoms): from 1.9 min (9 k-points, spin-polarised, light settings) to 5.9 min (72 k-points) on 32 vCPUs, summing to 26 min.", "The learned potential PET-OMat, finite-difference Hessian to precondition DFT's relaxation, 3 runs (24 atoms): 9 to 15 s each on 4 vCPUs (AMD EPYC), summing to 38 s.", "VASP, optB88-vdW relaxation, 3 runs (24 atoms): from 8.2 min (9 k-points, 6 steps) to 11 min (36 k-points, 5 steps) on 32 vCPUs, summing to 28 min.", "VASP, optB88-vdW single point with band energies (24 atoms, 50 k-points, bands at 77 k-points): 29 min on 32 vCPUs (AMD EPYC).", "Together these used 44 vCPU-hours."]}}